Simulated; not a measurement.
{"formula": "Pb2Br3Cl", "space_group": "C2/m", "property": "refractive index and optical absorption", "method": {"name": "r²SCAN+rVV10 by independent particles, moved to HSE06's gap, without excitons, local fields, phonons or spin–orbit coupling", "program": "dft", "known_error": "In our tests on 54 crystals with direct gaps over 1.2 eV, it missed the refractive index measured below the gap by 3% on average, while Abbe numbers were about a quarter too high, and absorption near the edge was often only half the measured."}, "notes": ["If p, d or f levels of Pb form a band edge, spin–orbit coupling mixes them, which can shrink the spread between polarisations.", "The onsets share the error of HSE06's gap. In our tests on ten halides of Tl or Pb, HSE06 without spin–orbit coupling missed the measured gap by 0.3 eV on average, either way.", "In our tests on five halides of Tl or Pb, HSE06's gap with the coupling was 0.4 to 1.0 eV narrower than the measured one.", "Coordinates of k are in the reciprocal axes of the conventional cell.", "The remaining notes are on the crystal's structure and ground state.", "Without spin–orbit coupling, the gap in r²SCAN+rVV10 of a halide of Tl or Pb is typically about 10% too narrow.", "With spin–orbit coupling a gap in r²SCAN+rVV10 is usually too narrow, so it needn't be nearer the real one than the gap without."], "caution": "Some of these results are doubtful; see the notes after them.", "values": {"refractive_index_at_long_wavelengths": 2.16, "electronic_permittivity": 4.67, "refractive_index_at_589_nm": 2.26, "refractive_index_at_589_nm_by_polarisation": {"at 16° from c": 2.22, "along b": 2.26, "at 43° from a": 2.29}, "birefringence_at_long_wavelengths": 0.065, "birefringence_at_589_nm": 0.075, "abbe_number": 17, "onset_of_direct_absorption_at_1_per_μm_eV": 3.94, "onset_above_band_gap_eV": 0.07, "onset_of_direct_absorption_at_10_per_μm_eV": 4.44, "direct_absorption_at_589_nm_per_μm": 0, "efficiency_of_an_ideal_solar_cell_0.5_μm_thick_by_direct_absorption_percent": 0.0}, "structure": {"cell": {"a": 17.175, "b": 4.468, "c": 11.674, "beta": 116.66}, "sites": [["Pb", "4i", 0.117, 0, 0.4244], ["Pb", "4i", 0.3613, 0, 0.1616], ["Br", "4i", 0.1559, 0, 0.0203], ["Br", "4i", 0.2768, 0, 0.3835], ["Br", "4i", 0.4464, 0, 0.7746], ["Cl", "4i", 0.0738, 0, 0.6553]], "relaxed_in": "r²SCAN+rVV10", "starting_structure": "a calculated one from the Open Quantum Materials Database"}, "ground_state": {"method": "r²SCAN+rVV10", "program": "dft", "energy_above_hull_meV_per_atom": 38, "magnetic_order": "none"}, "notes_on_the_results": {"notes": ["Every transition is moved up by 0.52 eV, which makes the least direct gap 3.94 eV, as in HSE06. The band gap in HSE06 is 3.87 eV, and without phonons nothing is absorbed between the two.", "The transition across r²SCAN+rVV10's least direct gap, at a point near k = (0.85, 0, −0.54), is allowed: its Kane energy 2|p|²/m is 1.09 eV, as a mean over polarisations.", "Some polarisation reaches 1 per μm at 3.94 eV, and at 4.23 eV all of them do, a spread of 0.30 eV. The first polarisation lies at 16° from a and the last along b, 90° apart.", "Up to 11 eV, the mean ε₂, smoothed by 0.1 eV, has a peak of 10 at 6.1 eV.", "Spin–orbit coupling, which is left out, narrows the least direct gap by 0.62 eV, and may move the onsets by as much."]}, "run_times": {"this_property": ["HSE06 single point with band energies (12 atoms, 24 k-points, bands at 4 k-points): 17 s on 16 vCPUs (AMD EPYC).", "r²SCAN+rVV10 single point with independent-particle optics (12 atoms, 54 k-points, 125 bands, k·p interpolation between the k-points): 80 s on 4 vCPUs (Intel Xeon).", "r²SCAN+rVV10 single point with independent-particle optics (12 atoms, 54 k-points, 1 k-point for the optics, 29 empty bands): 46 s on 4 vCPUs (Intel Xeon).", "Together these used 13 vCPU-minutes."]}}